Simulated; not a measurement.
{"formula": "C2H7N3O3", "space_group": "Pna2_1", "property": "band gap", "method": {"name": "HSE06, without phonons or spin–orbit coupling, but for the values that name the coupling", "program": "dft", "known_error": ""}, "notes": ["HSE06's band edges were sought on its k-mesh, at points where the ground state's bands lie at or near their edges, and where its own levels pointed to a narrower gap. So a place that symmetry doesn't fix is usually taken from those bands, and is only rough.", "Coordinates of k are in the reciprocal axes of the conventional cell."], "values": {"band_gap_eV": 3.96, "gap_type": "indirect", "valence_top_at": "Γ", "conduction_bottom_at": "near k = (0.5, 0.5, 0.3)", "least_direct_gap_eV": 4.36, "least_direct_gap_at": "Γ", "band_gap_with_spin_orbit_eV": 3.96}, "structure": {"cell": {"a": 17.615, "b": 3.527, "c": 7.687}, "sites": [["C", "4a", 0.1058, 0.0465, 0], ["C", "4a", 0.172, 0.9498, 0.8977], ["H", "4a", 0.0363, 0.6229, 0.6165], ["H", "4a", 0.0511, 0.3027, 0.4539], ["H", "4a", 0.057, 0.1541, 0.9313], ["H", "4a", 0.1104, 0.6569, 0.4782], ["H", "4a", 0.1097, 0.3087, 0.6311], ["H", "4a", 0.236, 0.7273, 0.0969], ["H", "4a", 0.2257, 0.1968, 0.3877], ["O", "4a", 0.032, 0.0797, 0.2408], ["O", "4a", 0.1495, 0.8756, 0.2692], ["O", "4a", 0.1691, 0.0146, 0.7367], ["N", "4a", 0.0764, 0.4727, 0.5467], ["N", "4a", 0.097, -0.0003, 0.17], ["N", "4a", 0.2331, 0.7919, 0.9689]], "relaxed_in": "r²SCAN+rVV10", "starting_structure": "a measured one from the Crystallography Open Database"}, "ground_state": {"method": "r²SCAN+rVV10", "program": "dft", "energy_above_hull_meV_per_atom": 269, "band_gap_eV": 3.07, "magnetic_order": "none"}, "notes_on_the_results": {"notes": ["Spin–orbit coupling doesn't change the gap in r²SCAN on this structure, and so is taken not to change HSE06's.", "The remaining notes are on the crystal's structure and ground state.", "Its volume ends 6% smaller than in the measured structure from which it began. The calculation leaves out thermal and zero-point expansion."]}, "run_times": {"this_property": ["HSE06 single point with band energies (60 atoms, 18 k-points, bands at 7 k-points): 36 s on 16 vCPUs (AMD EPYC).", "r²SCAN single point (60 atoms, 20 k-points): 21 s on 4 vCPUs (Intel Xeon).", "r²SCAN single point (60 atoms, 96 k-points): 17 s on 16 vCPUs (Intel Xeon).", "r²SCAN single point with band energies, 2 runs (60 atoms, 20 k-points): 18 s (bands at 44 k-points) and 41 s (bands at 12 k-points) on 16 vCPUs.", "r²SCAN+SOC single point with band energies (60 atoms, 20 k-points, with a search for the band edges over many further k-points): 97 s on 16 vCPUs (AMD EPYC).", "Together these used 57 vCPU-minutes.", "Of these, the runs added for a study of the band edges with spin–orbit coupling (methods run: r²SCAN, r²SCAN+SOC) used 48 vCPU-minutes.", "A calculation may also rest on runs that weren't added for it."]}}